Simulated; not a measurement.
{"formula": "ScRuAgIn", "space_group": "F-43m", "property": "relaxed structure and formation energy", "method": {"name": "r²SCAN", "program": "dft", "known_error": "On alloys and other crystals with few anions or none in our tests, it missed measured formation enthalpies by 0.05 eV per atom and volumes by 1.5% on average. Its competing phases and elements may have used any of our builds. Put on one zero, their energies agreed within 0.13 meV per atom in nine of ten, but about one magnetic run in fifty ended in another state."}, "notes": ["A learned potential took the relaxation's first steps, and DFT finished it. No distortion of lower symmetry was looked for, except any that an order of spins or orbitals brings, so the crystal may be unstable against one.", "The hull is built from a list of measured and predicted phases of these elements, in the same method. Most of those were relaxed by a learned potential and then loosely by DFT, which in a few left the potential's cell as it was.", "In our tests the cohesive energies of 22 transition metals missed by 0.4 eV per atom on average, and a compound carries its elements' errors in proportion.", "The states at the Fermi level are averaged over about 0.1 eV.", "The formation energy is relative to hcp Sc (ferromagnetic in r²SCAN, unlike the real metal; the moments lower that metal by about 40 meV per Sc atom), hcp Ru, fcc Ag and tetragonal In.", "Our list of phases has no other structure of this formula, so none was compared."], "values": {"formation_energy_eV_per_atom": -0.28, "energy_above_hull_meV_per_atom": 96, "cohesive_energy_eV_per_atom": 4.18, "band_gap_eV": 0.0, "states_at_fermi_level_per_eV_per_atom": 0.58, "unenhanced_sommerfeld_coefficient_mJ_per_K2_per_mol_of_atoms": 1.36, "density_g_per_cm3": 8.69, "volume_Å3_per_atom": 17.61, "magnetic_order": "none", "dimensions_of_bonding": 3, "is_polar": false, "nearest_neighbours_Å": {"Ru–In": 2.84, "Sc–Ag": 2.84, "Sc–Ru": 2.84}, "neighbours": {"Sc": "4 Ru at 2.84 Å, 4 Ag at 2.84 Å and 6 In at 3.28 Å", "Ru": "4 Sc at 2.84 Å, 4 In at 2.84 Å and 6 Ag at 3.28 Å", "Ag": "4 Sc at 2.84 Å, 4 In at 2.84 Å and 6 Ru at 3.28 Å", "In": "4 Ru at 2.84 Å, 4 Ag at 2.84 Å and 6 Sc at 3.28 Å"}, "lowest_mixture_of_other_formulas": [{"formula": "Sc3Ru2In", "space_group": "P4/mmm", "share_of_atoms": 0.462, "formation_energy_eV_per_atom": -0.643, "structure_is_from": "OQMD"}, {"formula": "Ag", "share_of_atoms": 0.25}, {"formula": "RuIn3", "space_group": "P4_2/mnm", "share_of_atoms": 0.231, "formation_energy_eV_per_atom": -0.243, "structure_is_from": "the Materials Project"}, {"formula": "ScRu2", "space_group": "P6_3/mmc", "share_of_atoms": 0.058, "formation_energy_eV_per_atom": -0.404, "structure_is_from": "the Materials Project"}], "energy_above_that_mixture_meV_per_atom": 96}, "structure": {"cell": {"a": 6.556}, "sites": [["Sc", "4a", 0, 0, 0], ["Ru", "4c", 0.25, 0.25, 0.25], ["Ag", "4d", 0.75, 0.75, 0.75], ["In", "4b", 0.5, 0.5, 0.5]], "relaxed_in": "r²SCAN", "before_relaxation": {"source": "a calculated one from the Alexandria database", "space_group": "F-43m", "cell": {"a": 6.61}, "sites": [["Sc", "4a", 0, 0, 0], ["Ru", "4c", 0.25, 0.25, 0.25], ["Ag", "4d", 0.75, 0.75, 0.75], ["In", "4b", 0.5, 0.5, 0.5]]}}, "notes_on_the_results": {"notes": ["No lower state came from starting with parallel or opposed spins."]}, "run_times": {"relaxation_and_ground_state": ["The learned potential PET-MAD, first guess at the structure, which DFT may not use (4 atoms): 12 s on 4 vCPUs (Intel Xeon).", "r²SCAN single point, 8 runs: from 6 s (4 atoms, 8×8×8 k-mesh, light settings) to 22 s (8 atoms, 256 k-points, spin-polarised, light settings) on 4 vCPUs (Intel Xeon), summing to 89 s.", "r²SCAN relaxation, 2 runs (4 atoms, 4 steps): 11 s (8×8×8 k-mesh) and 21 s (14×14×14 k-mesh) on 4 vCPUs (Intel Xeon).", "r²SCAN single point with band energies (4 atoms, 9×9×9 k-mesh, bands at 108 k-points): 13 s on 4 vCPUs (Intel Xeon).", "Together these used 9.7 vCPU-minutes."]}}